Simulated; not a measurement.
{"material": "I4/mmm XeF₂(101) on R-3c InF₃(01-12)", "family": "junctions of semiconductors and insulators", "design": {"substrate": "InF3", "film": "XeF2", "fit": 1}, "method": "One abrupt interface between two stoichiometric slabs in vacuum, at 0 K, with the film strained to the substrate. Indices are on the axes of each space group's standard setting. Each crystal was relaxed beforehand in r²SCAN+rVV10 in VASP. The learned potential PET-MAD ranked its faces and endings, and with D3 chose the arrangement, and but for magnetic metals and some other magnets set the film's thinning and inner displacements and each slab's far face, which DFT holds as they are. r²SCAN+rVV10 in our DFT code (PAW, 480 eV, dipole correction) relaxed up to 6 Å on each side of the interface, and the same atoms of each slab alone, for up to three pairs of endings. The values are those of the pair with the highest work of separation less the cost of its two cuts, which is the potential's less what the bare slabs gain in DFT. Band edges are those of the unstrained bulk crystals in HSE06, plus any spin–orbit shift from r²SCAN in VASP, lined up by the atoms' potentials in each slab's middle, and followed to the interface along any field there.", "check_against_measurements": {"summary": "The valence offsets were compared with published measurements on 103 pairs, whatever face was measured, and the conduction offsets on 40, many of them derived from measured gaps. They were 0.91 and 0.93 eV off (root mean square). Half of the valence offsets were within 0.38 eV, but 19 missed by over 1 eV, and the worst by 3.9 eV. Sorted afterwards, those with a face that is said to be made neutral by a partly filled plane, or with a warning of a field, did no better than predicting no change, and those with a gap of over 6 eV were about 1.2 eV off. The work and the dipole are unchecked. About a fifth of the library was added after this comparison: most of its magnets, ordered alloys and semimetals, every crystal of over 24 atoms, and those with Pr, Nd or a noble gas.", "properties": {"valence offset": {"bar": "missed, with a mean error in a change of 0.92 eV, against a bar of 0.35 and 1.76 for predicting no change", "least_change_taken_as_resolved": "0.95 eV"}, "conduction offset": {"bar": "missed, with a mean error in a change of 0.70 eV, against a bar of 0.35 and 1.42 for predicting no change", "least_change_taken_as_resolved": "0.95 eV"}}}, "known_limit": "Our DFT code often warns that a k-mesh, which is shifted off Γ, lacks the crystal's symmetry. For 107 bulk crystals with that warning, the HSE06 gaps were within 0.1 eV of VASP's. Its effect on the slabs is untested.", "warnings": ["Nothing tests how far the two crystals would react in time, or whether this interface could be grown. Other faces, endings or oxygen contents can give very different values."], "caution": "Some of these results are doubtful; see the notes after them.", "substrate": {"formula": "InF3", "space_group": "R-3c", "lattice_lengths_A": [5.083, 5.083, 14.821], "face": "(01-12)", "cells_in_the_ending": 1, "outer_planes_before_relaxing": "F, F₂ at 1.3 Å, In₂ at 1.9 Å, F₂ at 2.5 Å (the cut goes through a plane of F₂, and leaves it partly filled, with F)", "on_the_relaxed_bare_face": "each element's outermost atom lies at a depth of 0.0 Å for F and 1.7 Å for In", "hse06_gap_eV": 6.44, "r2scan_rvv10_gap_without_spin_orbit_coupling_eV": 5.04, "spin_orbit_coupling_included": true, "bare_ionisation_energy_eV": 11.22, "bare_electron_affinity_eV": 4.78}, "film": {"formula": "XeF2", "space_group": "I4/mmm", "lattice_lengths_A": [4.113, 4.113, 7.028], "face": "(101)", "cells_in_the_ending": 1, "outer_planes_before_relaxing": "F, Xe at 1.0 Å, F at 2.0 Å", "on_the_relaxed_bare_face": "each element's outermost atom lies at a depth of 0.0 Å for F and 1.0 Å for Xe", "note": "The lattice lengths are the unstrained crystal's, and the bare levels the strained film's.", "hse06_gap_eV": 3.88, "r2scan_rvv10_gap_without_spin_orbit_coupling_eV": 2.94, "spin_orbit_coupling_included": true, "bare_ionisation_energy_eV": 8.37, "bare_electron_affinity_eV": 4.49}, "fit": "5 cells of XeF₂(101) on 3 of InF₃(01-12), with [13-1] along [20-2-1], in 87.6 Å² and 210 atoms; the film is strained by +3.8% and +0.8% in the plane and −2.0% along its normal", "values": {"valence_offset_eV": 2.34, "conduction_offset_eV": -0.22, "work_of_separation_J_per_m2": 0.47, "shortest_distance_across_A": 2.13, "interface_dipole_eV": -0.51, "alignment": "straddling (type I), with the lower conduction edge in XeF₂ and the higher valence edge in XeF₂"}, "standard_errors": {}, "definitions": {"valence_offset_eV": "The film's valence edge less the substrate's.", "conduction_offset_eV": "The film's conduction edge less the substrate's.", "work_of_separation_J_per_m2": "The energy to part the interface into two relaxed slabs, with the film still strained.", "shortest_distance_across_A": "The shortest distance between an atom of the substrate and one of the film.", "interface_dipole_eV": "How far joining raises the film's levels against the substrate's, from where a common vacuum level puts them."}, "search": ["the learned potential PET-MAD, with D3's dispersion, relaxed 32 placings, and has a work of separation of 0.46 J/m² for this one", "InF₃ ends, before relaxing and in one cell of its face, in F, F₂ at 1.3 Å, In₂ at 1.9 Å, F₂ at 2.5 Å (the cut goes through a plane of F₂, and leaves it partly filled, with F)", "XeF₂ ends, before relaxing and in one cell of its face, in F, Xe at 1.0 Å, F at 2.0 Å"], "other_endings": [], "bonding": "shortest distance across 2.13 Å (F–In, the film's atom first); contacts within 1.17 times their covalent radii and 0.7 Å of both atoms' shortest: F–In 3.4 per nm² at 2.13–2.21 Å", "structure": {"cell_A": [[5.083, 5.746, 0.0], [-10.165, 5.746, 0.0], [0.0, 0.0, 53.76]], "symbols": "F F F In In F F F F F F In In F F F F F F In In F F F F F F In In F F F F F F In In F F F F F F In In F F F F F F In In F F F F F F In In F F F F F F In In F F F F F F In In F F F F F F In In F F F F F F In In F F F F F F In In F F F F F F In In F F F F F F In In F F F F Xe F F Xe F F Xe F F Xe F F Xe F F Xe F F Xe F F Xe F F Xe F F Xe F F Xe F F Xe F F Xe F F Xe F F Xe F F Xe F F Xe F F Xe F F Xe F F Xe F F Xe F F Xe F F Xe F F Xe F F Xe F F Xe F F Xe F F Xe F F Xe F F Xe F", "substrate_atoms": 120, "positions_from_the_learned_potential_A": [[-8.52, 5.46, 7.0], [-0.82, 6.42, 8.26], [-1.53, 9.26, 8.17], [-7.62, 5.3, 8.72], [-5.11, 8.15, 8.97], [-4.16, 9.88, 9.45], [-3.38, 7.16, 9.38], [-0.89, 7.89, 10.81], [-6.92, 5.04, 10.69], [-3.43, 8.71, 12.05], [-4.21, 5.84, 12.05], [-5.08, 7.62, 12.65], [-7.62, 4.75, 12.65], [-1.67, 6.54, 13.25], [-5.95, 3.67, 13.25], [-3.35, 10.18, 14.54], [-4.28, 7.31, 14.54], [-5.95, 5.2, 15.84], [-1.67, 8.08, 15.84], [-2.54, 9.87, 16.44], [-5.08, 7.0, 16.44], [-4.21, 8.79, 17.04], [-3.41, 5.92, 17.04], [-0.81, 6.68, 18.33], [-1.74, 9.56, 18.33], [-3.41, 7.45, 19.62], [-4.21, 10.32, 19.62], [-5.08, 6.37, 20.2], [-2.54, 9.24, 20.23], [-6.74, 5.28, 20.83], [-0.86, 8.17, 20.8], [-3.27, 9.0, 22.17], [-4.27, 6.08, 22.08], [-5.92, 4.01, 23.61], [-1.66, 6.91, 23.36], [-2.54, 8.65, 24.09], [-5.1, 5.84, 23.95], [-4.34, 7.66, 24.51], [-3.42, 10.52, 24.62], [-2.13, 8.42, 26.04], [1.65, 5.46, 7.0], [-5.9, 6.42, 8.26], [-6.62, 9.26, 8.17], [2.54, 5.3, 8.72], [-0.03, 2.41, 8.97], [0.92, 4.13, 9.45], [-8.46, 7.16, 9.38], [-5.97, 7.89, 10.81], [3.25, 5.04, 10.69], [1.65, 2.97, 12.05], [-9.29, 5.84, 12.05], [0.0, 1.88, 12.65], [2.54, 4.75, 12.65], [-6.76, 6.54, 13.25], [-5.95, 9.41, 13.25], [1.74, 4.44, 14.54], [0.81, 1.56, 14.54], [4.21, 5.2, 15.84], [-6.76, 8.08, 15.84], [2.54, 4.12, 16.44], [0.0, 1.25, 16.44], [0.87, 3.04, 17.04], [-8.49, 5.92, 17.04], [-5.89, 6.68, 18.33], [3.35, 3.81, 18.33], [-8.49, 7.45, 19.62], [0.87, 4.58, 19.62], [-0.0, 0.62, 20.21], [2.53, 3.5, 20.23], [3.42, 5.27, 20.83], [-5.96, 8.15, 20.82], [1.77, 3.21, 22.15], [-9.42, 6.06, 22.13], [-6.0, 9.71, 23.58], [-6.82, 6.83, 23.44], [2.44, 2.87, 24.1], [5.03, 5.76, 24.01], [0.68, 1.84, 24.58], [1.64, 4.76, 24.59], [-7.2, 8.23, 25.99], [-3.43, 5.46, 7.0], [-0.82, 0.68, 8.26], [-1.53, 3.51, 8.17], [-2.54, 5.3, 8.72], [-0.03, 8.15, 8.97], [-4.16, 4.13, 9.45], [1.71, 7.16, 9.38], [-0.89, 2.15, 10.81], [-1.83, 5.04, 10.69], [-3.43, 2.97, 12.05], [0.87, 5.84, 12.05], [0.0, 7.62, 12.65], [-2.54, 4.75, 12.65], [3.41, 6.54, 13.25], [-0.87, 3.67, 13.25], [-3.35, 4.44, 14.54], [0.81, 7.31, 14.54], [-0.87, 5.2, 15.84], [-1.67, 2.33, 15.84], [-2.54, 4.12, 16.44], [0.0, 7.0, 16.44], [-4.21, 3.04, 17.04], [1.67, 5.92, 17.04], [-0.81, 0.94, 18.33], [-1.74, 3.81, 18.33], [1.67, 7.45, 19.62], [-4.21, 4.58, 19.62], [-0.0, 6.37, 20.2], [-2.54, 3.49, 20.24], [-1.66, 5.28, 20.81], [-0.87, 2.4, 20.82], [-3.27, 3.22, 22.18], [0.85, 6.1, 22.06], [-0.88, 4.06, 23.43], [-1.76, 1.06, 23.53], [-2.52, 2.94, 24.11], [0.02, 5.83, 23.92], [0.84, 7.6, 24.6], [-3.44, 4.79, 24.62], [-1.77, 2.78, 25.96], [0.82, 7.93, 46.76], [-4.68, 3.88, 45.74], [-5.11, 5.58, 44.73], [-2.7, 4.6, 43.22], [0.94, 7.43, 42.17], [-4.57, 3.37, 41.12], [-2.15, 2.49, 39.62], [-2.59, 4.21, 38.64], [-3.04, 5.91, 37.65], [-4.68, 3.89, 36.15], [-2.07, 2.15, 35.16], [-2.52, 3.86, 34.17], [0.92, 7.58, 32.67], [-4.65, 3.55, 31.7], [-5.15, 5.28, 30.78], [-3.23, 5.18, 29.1], [-6.31, 4.89, 27.73], [-4.23, 2.82, 27.43], [3.87, 4.48, 46.76], [3.45, 6.18, 45.74], [-2.06, 2.14, 44.73], [0.35, 1.15, 43.22], [-6.17, 9.73, 42.17], [3.56, 5.67, 41.12], [-4.18, 10.54, 39.62], [0.46, 0.76, 38.64], [0.01, 2.47, 37.65], [3.45, 6.19, 36.15], [-4.11, 10.2, 35.16], [-9.63, 6.16, 34.17], [-6.2, 9.88, 32.67], [3.62, 5.84, 31.63], [-1.81, 1.82, 30.61], [-9.3, 6.31, 28.96], [1.75, 6.84, 27.95], [4.56, 5.38, 26.15], [-3.25, 6.78, 46.76], [-3.67, 8.48, 45.74], [-4.1, 10.18, 44.73], [-1.68, 9.19, 43.22], [-3.12, 6.28, 42.17], [-3.56, 7.97, 41.12], [-1.13, 7.09, 39.62], [-1.58, 8.8, 38.64], [-7.1, 4.76, 37.65], [-3.67, 8.49, 36.15], [-1.06, 6.75, 35.16], [-1.5, 8.46, 34.17], [-3.15, 6.43, 32.67], [-3.66, 8.09, 31.6], [-4.22, 9.73, 30.58], [-1.87, 9.51, 29.22], [-4.96, 9.44, 27.28], [-0.9, 5.91, 25.85], [-0.2, 3.33, 46.76], [-0.62, 5.03, 45.74], [-1.05, 6.73, 44.73], [1.37, 5.75, 43.22], [-0.07, 2.84, 42.17], [-0.51, 4.52, 41.12], [1.92, 3.64, 39.62], [1.47, 5.35, 38.64], [1.03, 7.06, 37.65], [-0.62, 5.04, 36.15], [1.99, 3.3, 35.16], [1.55, 5.01, 34.17], [-0.1, 2.99, 32.67], [-0.45, 4.65, 31.58], [-0.77, 6.32, 30.45], [2.64, 5.14, 28.63], [-2.13, 5.55, 27.49], [0.55, 4.08, 27.01], [-7.32, 5.63, 46.76], [-7.73, 7.33, 45.74], [2.0, 3.29, 44.73], [-5.75, 8.05, 43.22], [-7.19, 5.13, 42.17], [-7.62, 6.82, 41.12], [-5.2, 5.94, 39.62], [-5.64, 7.65, 38.64], [-6.09, 9.36, 37.65], [-7.73, 7.34, 36.15], [-5.12, 5.6, 35.16], [-5.57, 7.31, 34.17], [-7.21, 5.29, 32.67], [-7.63, 6.99, 31.67], [2.16, 2.96, 30.66], [-4.45, 7.83, 28.33], [0.68, 2.33, 27.95], [-5.55, 5.96, 26.09]], "relaxed_positions_A": [[-8.52, 5.46, 7.0], [-0.82, 6.42, 8.26], [-1.53, 9.26, 8.17], [-7.62, 5.3, 8.72], [-5.11, 8.15, 8.97], [-4.16, 9.88, 9.45], [-3.38, 7.16, 9.38], [-0.89, 7.89, 10.81], [-6.92, 5.04, 10.69], [-3.43, 8.71, 12.05], [-4.21, 5.84, 12.05], [-5.08, 7.62, 12.65], [-7.62, 4.75, 12.65], [-1.67, 6.54, 13.25], [-5.95, 3.67, 13.25], [-3.35, 10.18, 14.54], [-4.28, 7.31, 14.54], [-5.95, 5.2, 15.84], [-1.67, 8.08, 15.84], [-2.54, 9.87, 16.44], [-5.08, 7.0, 16.44], [-4.21, 8.79, 17.04], [-3.41, 5.92, 17.04], [-0.81, 6.68, 18.33], [-1.74, 9.56, 18.33], [-3.41, 7.45, 19.62], [-4.21, 10.32, 19.62], [-5.08, 6.37, 20.2], [-2.54, 9.24, 20.22], [-6.74, 5.28, 20.81], [-0.86, 8.17, 20.79], [-3.27, 9.01, 22.15], [-4.28, 6.08, 22.08], [-5.94, 4.04, 23.58], [-1.67, 6.92, 23.34], [-2.53, 8.67, 24.07], [-5.09, 5.87, 23.96], [-4.33, 7.69, 24.47], [-3.43, 10.51, 24.62], [-2.09, 8.37, 26.0], [1.65, 5.46, 7.0], [-5.9, 6.42, 8.26], [-6.62, 9.26, 8.17], [2.54, 5.3, 8.72], [-0.03, 2.41, 8.97], [0.92, 4.13, 9.45], [-8.46, 7.16, 9.38], [-5.97, 7.89, 10.81], [3.25, 5.04, 10.69], [1.65, 2.97, 12.05], [-9.29, 5.84, 12.05], [0.0, 1.88, 12.65], [2.54, 4.75, 12.65], [-6.76, 6.54, 13.25], [-5.95, 9.41, 13.25], [1.74, 4.44, 14.54], [0.81, 1.56, 14.54], [4.21, 5.2, 15.84], [-6.76, 8.08, 15.84], [2.54, 4.12, 16.44], [0.0, 1.25, 16.44], [0.87, 3.04, 17.04], [-8.49, 5.92, 17.04], [-5.89, 6.68, 18.33], [3.35, 3.81, 18.33], [-8.49, 7.45, 19.62], [0.87, 4.58, 19.62], [-0.0, 0.62, 20.21], [2.54, 3.5, 20.23], [3.42, 5.28, 20.81], [-5.95, 8.16, 20.8], [1.76, 3.19, 22.13], [-9.43, 6.06, 22.13], [-6.02, 9.73, 23.53], [-6.83, 6.84, 23.43], [2.43, 2.89, 24.07], [5.01, 5.76, 24.02], [0.68, 1.84, 24.57], [1.64, 4.77, 24.55], [-7.18, 8.28, 25.94], [-3.43, 5.46, 7.0], [-0.82, 0.68, 8.26], [-1.53, 3.51, 8.17], [-2.54, 5.3, 8.72], [-0.03, 8.15, 8.97], [-4.16, 4.13, 9.45], [1.71, 7.16, 9.38], [-0.89, 2.15, 10.81], [-1.83, 5.04, 10.69], [-3.43, 2.97, 12.05], [0.87, 5.84, 12.05], [0.0, 7.62, 12.65], [-2.54, 4.75, 12.65], [3.41, 6.54, 13.25], [-0.87, 3.67, 13.25], [-3.35, 4.44, 14.54], [0.81, 7.31, 14.54], [-0.87, 5.2, 15.84], [-1.67, 2.33, 15.84], [-2.54, 4.12, 16.44], [0.0, 7.0, 16.44], [-4.21, 3.04, 17.04], [1.67, 5.92, 17.04], [-0.81, 0.94, 18.33], [-1.74, 3.81, 18.33], [1.67, 7.45, 19.62], [-4.21, 4.58, 19.62], [-0.0, 6.37, 20.2], [-2.55, 3.49, 20.23], [-1.66, 5.29, 20.8], [-0.87, 2.41, 20.81], [-3.28, 3.22, 22.17], [0.84, 6.1, 22.06], [-0.89, 4.07, 23.41], [-1.75, 1.08, 23.52], [-2.53, 2.95, 24.1], [0.0, 5.84, 23.92], [0.83, 7.61, 24.59], [-3.45, 4.8, 24.61], [-1.78, 2.78, 25.93], [0.84, 7.89, 46.69], [-4.66, 3.84, 45.67], [-5.09, 5.54, 44.66], [-2.67, 4.55, 43.15], [0.97, 7.39, 42.1], [-4.54, 3.32, 41.06], [-2.12, 2.45, 39.56], [-2.57, 4.16, 38.57], [-3.01, 5.87, 37.58], [-4.66, 3.85, 36.08], [-2.05, 2.11, 35.09], [-2.49, 3.82, 34.1], [0.95, 7.54, 32.6], [-4.63, 3.51, 31.65], [-5.13, 5.23, 30.76], [-3.15, 5.26, 29.15], [-6.29, 4.92, 27.71], [-4.21, 2.81, 27.44], [3.89, 4.44, 46.69], [3.48, 6.13, 45.67], [-2.04, 2.09, 44.66], [0.38, 1.11, 43.15], [-6.15, 9.69, 42.1], [3.59, 5.62, 41.06], [-4.16, 10.49, 39.56], [0.48, 0.71, 38.57], [0.04, 2.42, 37.58], [3.48, 6.14, 36.08], [-4.08, 10.15, 35.09], [-9.61, 6.12, 34.1], [-6.17, 9.84, 32.6], [3.65, 5.8, 31.59], [-1.8, 1.78, 30.61], [-9.43, 6.34, 29.0], [1.77, 6.83, 27.91], [4.54, 5.34, 26.14], [-3.22, 6.74, 46.69], [-3.64, 8.43, 45.67], [-4.07, 10.14, 44.66], [-1.65, 9.15, 43.15], [-3.1, 6.24, 42.1], [-3.53, 7.92, 41.06], [-1.11, 7.05, 39.56], [-1.55, 8.76, 38.57], [-7.08, 4.72, 37.58], [-3.64, 8.44, 36.08], [-1.03, 6.71, 35.09], [-1.47, 8.41, 34.1], [-3.12, 6.39, 32.6], [-3.64, 8.05, 31.56], [-4.19, 9.7, 30.58], [-1.88, 9.56, 29.18], [-4.94, 9.43, 27.31], [-0.93, 5.84, 25.83], [-0.17, 3.29, 46.69], [-0.59, 4.98, 45.67], [-1.02, 6.69, 44.66], [1.4, 5.7, 43.15], [-0.05, 2.79, 42.1], [-0.48, 4.47, 41.06], [1.94, 3.6, 39.56], [1.5, 5.31, 38.57], [1.06, 7.02, 37.58], [-0.59, 5.0, 36.08], [2.02, 3.26, 35.09], [1.58, 4.97, 34.1], [-0.07, 2.94, 32.6], [-0.45, 4.62, 31.56], [-0.79, 6.31, 30.5], [2.66, 5.13, 28.53], [-2.1, 5.56, 27.52], [0.6, 4.05, 26.94], [-7.29, 5.59, 46.69], [-7.71, 7.28, 45.67], [2.03, 3.24, 44.66], [-5.72, 8.0, 43.15], [-7.16, 5.09, 42.1], [-7.59, 6.77, 41.06], [-5.17, 5.9, 39.56], [-5.62, 7.61, 38.57], [-6.06, 9.32, 37.58], [-7.7, 7.29, 36.08], [-5.1, 5.56, 35.09], [-5.54, 7.27, 34.1], [-7.19, 5.24, 32.6], [-7.61, 6.94, 31.62], [2.16, 2.91, 30.65], [-4.35, 7.86, 28.34], [0.66, 2.33, 27.93], [-5.55, 6.0, 26.08]], "largest_force_eV_per_A": 0.061}, "notes_on_the_results": {"warnings": ["InF₃'s bare levels, and so the dipole, are those of its partly filled plane, and may be far from a real surface's. So may the line-up, where the crystals hardly bond.", "The joined cell has rearranged, moving an atom of F in XeF₂ by 3.5 Å, and another search could end elsewhere.", "Alone, the slab of InF₃ has rearranged, moving an atom of F by 1.9 Å. Its bare levels are that slab's, and the work is measured against it.", "The calculated cell of InF₃ differs in shape from its measured one by over 5%, so the fit and the strains may not be the real crystal's.", "XeF₂ relaxed to a volume 9% under that of the measured structure from which it started."]}, "run_times": ["structure search with the learned potential PET-MAD and D3 (210 atoms): 610 s on 16 vCPUs (Intel Xeon).", "r²SCAN+rVV10 potentials and edges of a bulk crystal in our DFT code, 2 runs (3 to 8 atoms): 5 to 10 s each on 16 vCPUs (AMD EPYC).", "HSE06 band edges of a bulk crystal in our DFT code, 2 runs (3 to 8 atoms): 7 to 8 s each on 16 vCPUs (AMD EPYC, Intel Xeon).", "r²SCAN+rVV10 relaxation of a slab in our DFT code, 3 runs (90 to 210 atoms): 106 to 890 s each on 16 vCPUs (Intel Xeon).", "r²SCAN+rVV10 single point of a slab in our DFT code, 3 runs (90 to 210 atoms): 60 to 408 s each on 16 vCPUs (Intel Xeon)."]}